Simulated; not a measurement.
{"material": "amorphous La₂O₃", "defect": "interstitial Na", "method": "These results are calculated by density functional theory, in the hybrid HSE06 unless a key names another functional. The film is modelled by 6 periodic cells, with no surface, which were chosen from 9 for a low energy and a wide gap. First the learned potential PET-MAD-S 1.6 quenched them from the melt at about 400 K/ps, with springs to keep hot anions from pairing. r²SCAN then aged each by keeping whichever of over 100 local disturbances lowered it, and r²SCAN+rVV10 relaxed it to zero stress. Plain r²SCAN then relaxed its atoms once more. Each site is a random hollow of a cell. The film only relaxes about the defect, and isn't melted or annealed with it, so an impurity that was there during growth may be bonded otherwise. The search can move the defect by a bond or more, and to another place at each charge. Our plane-wave PAW DFT code relaxed each charge at fixed volume and spin, first in r²SCAN (500 eV) from distorted starts and from the neighbouring charges' structures, and then in HSE06 (450 eV) from the best of those, at Γ. Spin–orbit coupling and zero-point motion are left out. Charged cells have Kumagai and Oba's correction, and vertical levels that of Gake et al., both in our own code, with the film's dielectric constants from perturbation theory in r²SCAN, at Γ in one to three of its cells.", "known_error": "In our tests, mostly on vacancies, H and main-group guests in oxides and nitrides, a site's thermodynamic level in HSE06 moved by 0.05 eV in VASP at the same structures (root mean square), by 0.2 in a cell four times as large, and by 0.2 with 60% more starts, which moved a mean of six sites by 0.1. Most hardly moved, and a few by 1 eV or more. Those starts moved HSE06's vertical levels by 0.4 eV, and formation energies in both HSE06 and r²SCAN by 0.2, apart from two sites in Si₃N₄. Where we compared them, HSE06's gaps of such cells lay from about 1.5 eV under measured ones (SiO₂ and AlN) to about 1 over (Nb₂O₅), so whether a level near an edge is in a real film's gap isn't settled.", "check_against_measurements": "In HSE06, eleven vertical levels in amorphous oxides were 0.9 eV from measured absorption, photoemission and detrapping energies (root mean square), which misses our bar of 0.6, though an absorption also has the attraction that these leave out. The error in a change was 1.2 eV, against 2.1 for predicting none. HSE06's thermodynamic levels in two silicate glasses failed against redox potentials in melts: under 80% of pairs were in order, and changes were worse than predicting none. A melt compensates each charge and these cells don't, and the errors follow the defect's charge, by about 1 eV for each unit.", "definitions": "A level is the Fermi level at which two relaxed charges are equal in energy, whatever barrier lies between them. A vertical level keeps the atoms of its first charge, and has no attraction between electron and hole. Each method's edges are its own highest filled and lowest empty levels of the same cell with nothing added. They can be tail states, and they and the film's own traps can lie on the miscoordinated atoms that a fast quench leaves. U is the level at which a charge gains an electron less that at which it loses one. It is given only at sites where every carrier is on or beside the defect, and the spin on the Na changes in both steps with no bond between anions made or broken, so its mean needn't be the difference of the mean levels. A carrier counts as spread if under about half of it lies in a sphere of 15 atoms' volume. So small a cell can't hold a shallow, hydrogen-like state. A state with no unpaired electron is spin-restricted. Each method has its own state of each charge, which is the lowest that it found, except that one with a spread carrier has to be 0.7 eV lower to count, and one with a carrier trapped elsewhere 0.5 eV. Charges that weren't tried can be lower, as the film itself can trap further carriers. A bond is any contact within 0.45 Å of the covalent radii's sum that no third atom bridges at over 80°. Formation energies have the Fermi level at the method's own valence edge, and exchange atoms with bcc Na. They leave out what the glass itself gained, where undoing the defect shows a gain. If the Na held all the change, its formal valence would be the charge.", "charges_tried": ["+1", "0"], "sites": 6, "levels": [{"charges": "+1/0", "above_valence_edge_in_hse06_ev": {"mean": 3.99, "standard_deviation": 0.13, "sites": 6}, "below_conduction_edge_in_hse06_ev": {"mean": 0.77, "standard_deviation": 0.09, "sites": 6}, "above_valence_edge_by_site_in_hse06_ev": [4.05, 4.05, 3.87, 4.19, 3.87, 3.9], "above_valence_edge_where_all_carriers_are_on_or_beside_the_defect_in_hse06_ev": {"mean": 3.96, "standard_deviation": 0.13, "sites": 2}, "above_valence_edge_in_r2scan_ev": {"mean": 3.25, "standard_deviation": 0.1, "sites": 6}, "notes_on_hse06": ["At 4 of the 6 sites a carrier lies mainly on the film's atoms beyond the defect's first neighbours at charge 0, in a trap that the film has anyway or that the defect made.", "At 1 of the 6 sites the spin changes on the atoms beside the Na, and hardly on the Na itself."]}], "states_in_hse06": [{"charge": "+1", "sites_where_it_is_the_lowest_of_the_charges_tried_somewhere_in_the_gap": 6, "sites_by_unpaired_electrons": {"0": 6}, "bonds_of_the_added_Na": {"O": {"mean_number": 4.5, "mean_length_angstrom": 2.36}}, "formation_energy_in_r2scan_ev": {"mean": -2.44, "standard_deviation": 0.25, "sites": 6}}, {"charge": "0", "sites_by_where_its_carriers_lie": {"some trapped elsewhere in the film": 4, "on or beside the defect": 2}, "sites_where_it_is_the_lowest_of_the_charges_tried_somewhere_in_the_gap": 6, "sites_by_unpaired_electrons": {"1": 6}, "sites_by_element_with_most_spin": {"La": 5, "Na": 1}, "the_guests_spin_and_bonds_are_of": "the 2 of these sites with no carrier elsewhere", "spin_on_the_added_Na_where_the_state_has_unpaired_electrons": {"mean": 0.21, "standard_deviation": 0.13, "sites": 2}, "bonds_of_the_added_Na": {"O": {"mean_number": 4.0, "mean_length_angstrom": 2.4}, "La": {"mean_number": 0.5, "mean_length_angstrom": 2.9}}, "formation_energy_in_r2scan_ev": {"mean": 0.81, "standard_deviation": 0.31, "sites": 6}}], "film": {"cells": 6, "atoms_in_a_cell": {"La": 42, "O": 63}, "atoms_of_all_its_cells_by_number_of_bonds_in_r2scan": {"La": {"5": 21, "6": 139, "7": 86, "8": 6}, "O": {"3": 15, "4": 277, "5": 82, "6": 4}}, "density_in_r2scan_rvv10_g_per_cm3": 6.2, "static_dielectric_constant_in_r2scan": 27.33, "electronic_dielectric_constant_in_r2scan": 4.31, "gap_in_hse06_ev": 4.76, "gap_in_r2scan_ev": 3.74, "cells_found_to_trap_one_hole_stably_with_nothing_added_in_hse06": "6 of 6", "level_of_that_hole_above_valence_edge_in_hse06_ev": {"mean": 0.87, "standard_deviation": 0.08, "sites": 6}, "cells_found_to_trap_one_electron_stably_with_nothing_added_in_hse06": "6 of 6", "level_of_that_electron_above_valence_edge_in_hse06_ev": {"mean": 4.09, "standard_deviation": 0.18, "sites": 6}}, "run_times": ["a batch of r²SCAN relaxations in our DFT code, 65 runs (105 to 106 atoms): 15 to 766 s each on 16 vCPUs (AMD EPYC, Intel Xeon).", "a batch of HSE06 relaxations in our DFT code, 26 runs (105 to 106 atoms): 41 to 642 s each on 16 vCPUs (AMD EPYC)."]}